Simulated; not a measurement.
{"formula": "CeRu4P12", "space_group": "Im-3", "property": "cell", "units": {"volume": "Å³ per atom", "a": "Å"}, "notes": ["A calculated cell leaves out zero-point and thermal expansion, unless its method names them.", "The starting structure is a calculated one from the Materials Project, with 17 atoms in the primitive cell.", "Each ground state has the lowest of a few collinear magnetic orders, which needn't be the real crystal's.", "A method without structure_from relaxed the crystal itself. Its time sums all of its runs on this crystal, with any search of magnetic orders. A method with structure_from starts from that ground state, whose runs its time leaves out, and so does one with relaxed_again_from, which then relaxes the crystal by its own method. Runs on elements and free atoms, which many crystals share, are mostly left out too. Machines differ, so like runs' times can differ severalfold. K-points are counted before symmetry."], "calculated": {"the local density approximation": [{"method": "LDA", "program": "our DFT code", "values": {"volume": 14.88, "a": 7.969}, "magnetic_order": "none", "vCPU_hours": 0.2, "longest_run": "Our DFT code, LDA single point (34 atoms, 32 k-points, spin-polarised, light settings): 41 s on 4 vCPUs (Intel Xeon)"}], "GGAs": [{"method": "AM05", "program": "VASP 6.6.1", "values": {"volume": 15.0, "a": 7.99}, "magnetic_order": "none"}, {"method": "BLYP", "program": "our DFT code", "values": {"volume": 16.48, "a": 8.245}, "magnetic_order": "antiferromagnetic", "vCPU_hours": 2.7, "longest_run": "Our DFT code, BLYP single point with band energies (34 atoms, 108 k-points, bands at 2 k-points, spin-polarised): 2.2 min on 16 vCPUs (AMD EPYC)"}, {"method": "PBE", "program": "VASP 6.6.1", "values": {"volume": 15.55, "a": 8.086}, "magnetic_order": "none"}, {"method": "PBE", "program": "our DFT code", "values": {"volume": 15.55, "a": 8.087}, "magnetic_order": "none", "vCPU_hours": 0.2, "longest_run": "Our DFT code, PBE relaxation (17 atoms, 5×5×5 k-mesh, 5 steps): 31 s on 4 vCPUs (Intel Xeon)"}, {"method": "PBEsol", "program": "our DFT code", "values": {"volume": 15.1, "a": 8.008}, "magnetic_order": "none", "vCPU_hours": 0.22, "longest_run": "Our DFT code, PBEsol single point (34 atoms, 3×3×3 k-mesh, spin-polarised, light settings): 36 s on 4 vCPUs (Intel Xeon)"}, {"method": "PBEsol", "program": "VASP 6.6.1", "values": {"volume": 15.1, "a": 8.008}, "magnetic_order": "none"}, {"method": "revPBE", "program": "our DFT code", "values": {"volume": 15.72, "a": 8.115}, "magnetic_order": "none", "vCPU_hours": 0.35, "longest_run": "Our DFT code, revPBE relaxation (17 atoms, 5×5×5 k-mesh, 5 steps): 45 s on 4 vCPUs (Intel Xeon)"}, {"method": "RPBE", "program": "our DFT code", "values": {"volume": 15.78, "a": 8.126}, "magnetic_order": "none", "vCPU_hours": 0.55, "longest_run": "Our DFT code, RPBE single point (34 atoms, 3×3×3 k-mesh, spin-polarised, light settings): 52 s on 16 vCPUs (AMD EPYC)"}], "GGAs with dispersion forces": [{"method": "BEEF-vdW", "program": "VASP 6.6.1", "values": {"volume": 15.61, "a": 8.097}, "magnetic_order": "none, undecided"}, {"method": "optB86b-vdW", "program": "VASP 6.6.1", "values": {"volume": 15.45, "a": 8.069}, "magnetic_order": "none"}, {"method": "optB88-vdW", "program": "VASP 6.6.1", "values": {"volume": 15.76, "a": 8.122}, "magnetic_order": "none"}, {"method": "PBE+D3", "program": "our DFT code", "values": {"volume": 15.07, "a": 8.002}, "magnetic_order": "none", "vCPU_hours": 0.24, "longest_run": "Our DFT code, PBE+D3 relaxation (17 atoms, 5×5×5 k-mesh, 5 steps): 42 s on 4 vCPUs (Intel Xeon)"}, {"method": "rev-vdW-DF2", "program": "VASP 6.6.1", "values": {"volume": 15.47, "a": 8.073}, "magnetic_order": "none"}, {"method": "revPBE+D3", "program": "our DFT code", "values": {"volume": 14.78, "a": 7.949}, "magnetic_order": "none", "vCPU_hours": 0.21, "longest_run": "Our DFT code, revPBE+D3 single point (34 atoms, 32 k-points, spin-polarised, light settings): 41 s on 4 vCPUs (Intel Xeon)"}, {"method": "rVV10", "program": "VASP 6.6.1", "values": {"volume": 16.06, "a": 8.173}, "magnetic_order": "none"}, {"method": "vdW-DF-cx", "program": "VASP 6.6.1", "values": {"volume": 15.27, "a": 8.037}, "magnetic_order": "none"}, {"method": "vdW-DF3-opt2", "program": "VASP 6.6.1", "values": {"volume": 15.43, "a": 8.065}, "magnetic_order": "none"}], "meta-GGAs": [{"method": "OFR2", "program": "VASP 6.6.1", "values": {"volume": 15.3, "a": 8.043}, "magnetic_order": "none"}, {"method": "revTPSS", "program": "VASP 6.6.1", "values": {"volume": 15.17, "a": 8.021}, "magnetic_order": "none"}, {"method": "r²SCAN", "program": "our DFT code", "values": {"volume": 15.43, "a": 8.065}, "magnetic_order": "antiferromagnetic, undecided", "vCPU_hours": 4.1, "longest_run": "Our DFT code, r²SCAN single point with band energies (34 atoms, 5×5×5 k-mesh, bands at 32 k-points, spin-polarised): 3.4 min on 16 vCPUs (AMD EPYC)"}, {"method": "r²SCAN+D3", "program": "our DFT code", "values": {"volume": 15.21, "a": 8.026}, "magnetic_order": "antiferromagnetic, undecided", "vCPU_hours": 3.2, "longest_run": "Our DFT code, r²SCAN+D3 relaxation (17 atoms, 6×6×6 k-mesh, spin-polarised, 5 steps): 3.1 min on 16 vCPUs (Intel Xeon)"}, {"method": "r²SCAN+D4", "program": "our DFT code", "values": {"volume": 15.29, "a": 8.04}, "magnetic_order": "antiferromagnetic, undecided", "vCPU_hours": 3.1, "longest_run": "Our DFT code, r²SCAN+D4 single point with band energies (34 atoms, 5×5×5 k-mesh, bands at 23 k-points, spin-polarised): 3.6 min on 16 vCPUs (Intel Xeon)"}, {"method": "r²SCAN+rVV10", "program": "our DFT code", "values": {"volume": 15.33, "a": 8.048}, "magnetic_order": "antiferromagnetic, undecided", "vCPU_hours": 3.6, "longest_run": "Our DFT code, r²SCAN+rVV10 single point (17 atoms, 32 k-points, spin-polarised): 4.2 min on 4 vCPUs (Intel Xeon)"}, {"method": "r²SCAN-L", "program": "VASP 6.6.1", "values": {"volume": 15.59, "a": 8.093}, "magnetic_order": "none"}, {"method": "SCAN", "program": "VASP 6.6.1", "values": {"volume": 15.24, "a": 8.032}, "magnetic_order": "antiferromagnetic, undecided"}], "hybrid functionals": [{"method": "B3LYP", "program": "our DFT code", "values": {"volume": 15.93, "a": 8.152}, "magnetic_order": "antiferromagnetic, undecided", "vCPU_hours": 35, "longest_run": "Our DFT code, B3LYP relaxation (34 atoms, 16 k-points, spin-polarised, 6 steps): 17 min on 16 vCPUs (AMD EPYC)"}, {"method": "HSE06", "program": "our DFT code", "values": {"volume": 15.17, "a": 8.02}, "magnetic_order": "antiferromagnetic, undecided", "vCPU_hours": 35, "longest_run": "Our DFT code, HSE06 single point (34 atoms, 16 k-points, spin-polarised): 42 min on 16 vCPUs (Intel Xeon)"}, {"method": "HSE06+D3", "program": "our DFT code", "values": {"volume": 14.65, "a": 7.927}, "magnetic_order": "antiferromagnetic, undecided", "vCPU_hours": 30, "longest_run": "Our DFT code, HSE06+D3 relaxation (34 atoms, 16 k-points, spin-polarised, 5 steps): 27 min on 16 vCPUs (Intel Xeon)"}, {"method": "HSEsol", "program": "our DFT code", "values": {"volume": 14.91, "a": 7.973}, "magnetic_order": "antiferromagnetic, undecided", "vCPU_hours": 42, "longest_run": "Our DFT code, HSEsol single point with band energies (34 atoms, 3×3×3 k-mesh, bands at 4 k-points, spin-polarised): 38 min on 32 vCPUs (Intel Xeon)"}, {"method": "PBE0", "program": "our DFT code", "values": {"volume": 15.16, "a": 8.018}, "magnetic_order": "antiferromagnetic, undecided", "vCPU_hours": 29, "longest_run": "Our DFT code, PBE0 relaxation (34 atoms, 16 k-points, spin-polarised, 5 steps): 14 min on 16 vCPUs (AMD EPYC)"}, {"method": "r²SCAN0", "program": "our DFT code", "values": {"volume": 15.12, "a": 8.01}, "magnetic_order": "antiferromagnetic, undecided", "vCPU_hours": 35, "longest_run": "Our DFT code, r²SCAN0 relaxation (34 atoms, 16 k-points, spin-polarised, 5 steps): 23 min on 16 vCPUs (Intel Xeon)"}, {"method": "r²SCANh", "program": "our DFT code", "values": {"volume": 15.29, "a": 8.041}, "magnetic_order": "antiferromagnetic, undecided", "vCPU_hours": 43, "longest_run": "Our DFT code, r²SCANh relaxation (34 atoms, 16 k-points, spin-polarised, 4 steps): 57 min on 16 vCPUs (Intel Xeon)"}]}, "without_a_value": [{"methods": ["r²SCAN in ABINIT"], "why": "Our set-up doesn't run it."}]}